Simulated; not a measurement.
{"formula": "SrNi2Sn2O7", "space_group": "I4/mmm", "property": "altermagnetism and spin splitting", "method": {"name": "r²SCAN+U (U = 2.4 eV on Ni)", "program": "dft", "known_error": "Its classing of a given order agreed with a second analysis for all 137 antiferromagnets in our tests, so it is as sure as the calculated order and structure."}, "notes": ["In the calculated order, spins are opposed in half of the Ni–Ni pairs at 2.91 Å and in all at 4.12 Å. The real crystal's pattern can be another.", "The values leave out spin–orbit coupling.", "The remaining notes are on the crystal's structure and ground state.", "In our tests on oxides of divalent Mn or Ni, the gap in r²SCAN with a U was mostly too narrow, by up to 1.8 eV.", "r²SCAN+U can choose the wrong magnetic order, or give one to a crystal that really has none."], "structure": {"cell": {"a": 4.121, "c": 16.826}, "sites": [["Sr", "2a", 0, 0, 0], ["Ni", "4d", 0, 0.5, 0.25], ["Sn", "4e", 0, 0, 0.3818], ["O", "2b", 0, 0, 0.5], ["O", "4e", 0, 0, 0.2603], ["O", "8g", 0, 0.5, 0.1208]], "relaxed_in": "r²SCAN+U (U = 2.4 eV on Ni)", "starting_structure": "a calculated one from the Alexandria database"}, "values": {"is_altermagnet": false, "largest_spin_moment_within_a_sphere_μB": 1.67}, "ground_state": {"method": "r²SCAN+U", "program": "dft", "energy_above_hull_meV_per_atom": 73, "magnetic_order": "antiferromagnetic"}, "notes_on_the_results": {"notes": ["It isn't an altermagnet, since a translation takes one spin's atoms to the other's, which makes the two spins' bands the same at every k-point. None of the orders that were searched is one."]}}